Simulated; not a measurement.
{"material": "amorphous SiO₂/largely crystalline HfO₂ with an oxide layer of 75% Pr and 25% P", "family": "dipole layers between amorphous silica and largely crystalline hafnia", "design": {"dopant": "Pr", "codopant": "P", "share": 25}, "added_cations_1e14_per_cm2": {"P": 1.81, "Pr": 5.44}, "method": "Learned potentials made this structure. NEP89 quenched the two films, and PET-MAD relaxed them, and then, with every mass set to 25 u, melted the middle of the stack at 5000 K, held it at 3200 K for 4.5 ps, cooled it to 1400 K in 9 ps and then to 100 K, and relaxed it. r²SCAN in our DFT code at 500 eV (PAW, Γ point, dipole correction) then relaxed it for up to 12 steps, towards 0.12 eV/Å. Atoms tagged 0 stayed where the potentials put them, and those tagged 2 moved as one body. The undoped stacks' and crystalline oxides' values were calculated beforehand in our DFT code, with the same PAW files. A threshold shift is the vacuum step of a blank, which is the same stack with a layer of HfO₂, less this stack's. The learned potential is poor for open 4f shells, so it melted La in place of Pr, and only the DFT relaxation tells the two apart. There Pr is trivalent, with its 4f electrons held in the core, so their levels are left out of the gap. In trials with P alone, no chain of bonds joined the silica to the hafnia in 3 of 16 cells. The shift of such a cell is that of two separate faces with the oxide between them, and not of a bonded gate stack.", "check_against_measurements": "This method missed its check: for six elements, differences between mean shifts were 0.32 V off, where 0.25 was allowed and predicting no change gives 0.44. That supports a large change's direction, and not its size. The other quantities are unchecked. No measured shift was compared for P. No measured shift was compared for Pr.", "limits": "There is no silicon channel, gate metal or fixed charge, and the layer was put at the interface by hand. The potentials have no explicit long-range electrostatics. PET-MAD's energies favour large dipoles more than r²SCAN's do, so it probably exaggerates differences between layers. The slab's free faces can set its gap. The melt's height is fixed by an assumed volume for each oxide, which the added thickness mostly repeats.", "note": "This is one small glass. Its step scatters from glass to glass by 0.6 to 1.2 V, depending on the layer, so only the mean of many is a prediction. A state's shares are as our DFT code divides it among the atoms, and another division would give other shares.", "caution": "Some of these results are doubtful; see the notes after them.", "zero_of_the_shifts": "The blank only adds HfO₂ to HfO₂, which should shift nothing, yet its vacuum step lies 0.26 ± 0.05 V from that of the stack with no layer, for an unknown cause. So the zero of these shifts is unsure by about that much, and those from the blank were mostly more negative than the measured ones.", "threshold_shift_of_all_cells_V": {"mean": -0.484, "standard_error": 0.085, "cells": 127, "mean_from_the_stack_with_no_layer": -0.223}, "r2SCAN": {"vacuum_step_hafnia_less_silica_eV": -1.868, "slab_gap_eV": 4.236, "highest_filled_state_shares": {"O": 0.95, "Si": 0.03, "Hf": 0.0, "Pr": 0.02, "P": 0.0}, "lowest_empty_state_shares": {"O": 0.42, "Si": 0.0, "Hf": 0.58, "Pr": 0.0, "P": 0.0}, "threshold_shift_V": 0.918, "largest_force_left_eV_per_angstrom": 0.657, "dopants": {"P": {"effective_coordination_number": 3.97, "oxygen_bond_angstrom": 1.536, "share_of_its_oxygens_on_Si": 0.12, "share_of_its_oxygens_on_Hf": 0.25}, "Pr": {"effective_coordination_number": 5.81, "oxygen_bond_angstrom": 2.421, "share_of_its_oxygens_on_Si": 0.36, "share_of_its_oxygens_on_Hf": 0.48}}, "Si_O_Si_bridges": 43, "oxygens_on_one_Si": 10, "O_O_bonds": 0}, "structure_from_the_learned_potentials": {"cell_angstrom": [10.5, 10.5, 30.0], "elements": "O O O O Si O O Si O O O Si O O Si O O Si O O O O O O O O O O Si O Si O Si O O Si O Si O O O O Si O Si O O Si O O Si Si Si O O Si O O O O O Si Si O Si Si O Si Si Si O O O O O O O O O O Hf Hf Hf Hf Hf O Hf O O Hf Hf O O O O O O O O Hf O O O Hf Hf O Hf O O Hf Hf O Hf O O Hf O O O O O O Hf O O Hf Hf Hf O O Hf Hf Hf O Hf O O O O O O O O O Pr O O Pr P O Pr O O O O O O Pr O Pr O O Pr O O P", "tags": "0100001010110000100011001011011001110111011010101010100011111110001101102121212122212111221212222211221212211112222121111221121121112222111112211111111111111111111111", "positions_angstrom": [[1.927, 1.31, 7.809], [4.9, 0.283, 11.73], [3.949, 4.829, 6.038], [0.362, 1.265, 5.688], [1.901, 1.433, 6.176], [4.692, 8.739, 5.554], [4.584, 8.558, 12.969], [2.369, 4.428, 6.168], [1.236, 0.955, 12.496], [0.579, 6.617, 7.612], [9.278, 7.087, 12.274], [5.635, 5.357, 11.957], [9.398, 4.539, 7.389], [5.057, 4.369, 8.239], [8.849, 8.543, 6.234], [2.846, 0.21, 5.662], [0.458, 9.046, 12.177], [0.757, 1.27, 8.926], [10.086, 7.746, 5.513], [2.122, 8.178, 6.033], [8.953, 0.479, 12.685], [7.404, 9.02, 12.136], [7.41, 8.107, 5.601], [7.438, 3.297, 8.614], [6.263, 4.902, 10.526], [5.612, 6.641, 6.848], [4.874, 8.476, 10.186], [2.744, 9.449, 11.269], [5.364, 5.053, 6.808], [6.658, 6.548, 12.42], [2.62, 5.42, 12.156], [6.166, 9.104, 7.672], [8.04, 3.655, 7.137], [10.493, 3.782, 12.183], [0.049, 4.998, 9.72], [9.033, 8.271, 9.409], [9.86, 1.13, 8.121], [1.371, 10.26, 11.456], [2.245, 4.335, 11.014], [0.715, 2.547, 9.873], [2.357, 2.89, 5.615], [8.846, 9.742, 10.094], [7.457, 5.623, 16.979], [6.804, 4.389, 6.327], [0.691, 3.888, 10.748], [1.598, 4.3, 7.624], [5.247, 0.286, 9.172], [5.981, 8.136, 6.364], [7.193, 1.008, 10.909], [1.528, 5.65, 5.413], [5.642, 1.069, 10.496], [9.491, 1.085, 6.534], [6.051, 3.779, 9.384], [8.904, 10.156, 6.082], [3.611, 9.394, 7.86], [0.962, 7.053, 6.095], [5.604, 4.249, 13.115], [10.453, 7.71, 10.013], [7.852, 7.37, 10.104], [0.943, 0.025, 9.924], [4.113, 5.956, 11.815], [8.172, 10.352, 11.451], [4.29, 9.228, 11.565], [8.875, 8.168, 7.808], [4.966, 9.235, 8.751], [0.256, 5.11, 8.127], [1.468, 6.61, 12.072], [7.773, 7.455, 11.73], [3.306, 9.262, 6.261], [0.212, 7.518, 11.611], [5.289, 2.601, 10.194], [8.444, 2.309, 6.314], [2.577, 6.603, 24.524], [2.651, 0.18, 20.859], [2.573, 1.354, 24.527], [2.015, 0.819, 14.923], [6.075, 9.043, 24.583], [0.283, 2.48, 18.812], [4.322, 1.393, 22.573], [5.252, 8.362, 16.0], [9.575, 5.232, 23.053], [4.325, 2.646, 24.157], [0.826, 7.895, 24.155], [9.602, 3.026, 17.203], [7.824, 7.896, 24.155], [9.728, 8.825, 17.245], [0.827, 6.609, 20.448], [9.526, 0.514, 20.811], [7.824, 1.396, 22.572], [0.825, 2.645, 24.156], [0.976, 1.309, 20.37], [2.576, 9.044, 24.587], [0.455, 4.21, 16.398], [0.826, 4.117, 22.767], [0.821, 1.395, 22.571], [2.575, 3.795, 24.585], [9.574, 6.6, 24.525], [7.822, 6.646, 22.57], [2.577, 5.498, 20.921], [2.787, 9.476, 18.756], [6.073, 6.602, 24.525], [9.575, 3.791, 24.578], [4.473, 5.608, 18.847], [2.577, 10.482, 23.058], [9.39, 9.516, 19.166], [6.075, 1.353, 24.527], [6.075, 5.232, 23.054], [7.862, 3.01, 19.015], [9.52, 5.541, 20.907], [7.869, 6.766, 20.429], [4.284, 1.627, 20.403], [7.824, 9.369, 22.767], [6.075, 10.482, 23.057], [9.576, 9.04, 24.578], [6.076, 3.794, 24.582], [7.7, 1.604, 20.444], [4.323, 6.643, 22.568], [0.84, 10.175, 19.074], [8.327, 6.908, 16.408], [2.511, 2.641, 20.345], [6.149, 5.435, 20.9], [4.325, 4.117, 22.768], [4.324, 7.894, 24.155], [7.74, 8.232, 18.966], [4.502, 0.125, 19.054], [7.825, 2.646, 24.156], [4.388, 7.036, 17.104], [6.128, 9.388, 19.461], [4.325, 9.367, 22.768], [7.419, 5.681, 18.619], [6.093, 4.113, 19.34], [4.224, 6.821, 20.459], [9.576, 10.482, 23.055], [0.829, 9.368, 22.768], [2.575, 5.232, 23.055], [7.824, 4.118, 22.766], [6.142, 0.25, 20.967], [2.566, 8.105, 17.256], [6.056, 7.948, 20.849], [9.761, 8.028, 20.416], [7.725, 0.233, 18.94], [9.575, 1.35, 24.528], [0.824, 6.643, 22.57], [6.021, 2.752, 20.835], [2.428, 3.976, 18.429], [2.725, 0.52, 17.289], [8.031, 9.295, 15.425], [5.779, 9.737, 14.412], [8.958, 8.272, 16.024], [3.207, 5.608, 16.301], [0.908, 3.015, 14.076], [9.82, 1.795, 15.714], [4.481, 1.09, 15.446], [5.933, 5.656, 16.445], [0.932, 5.902, 18.606], [4.598, 8.168, 18.817], [2.832, 2.782, 16.159], [4.582, 4.088, 15.053], [2.588, 4.712, 13.637], [10.351, 10.363, 14.28], [10.085, 7.956, 15.022], [8.143, 4.267, 16.516], [1.066, 6.5, 16.382], [4.587, 2.933, 18.748], [2.45, 7.952, 20.175], [3.041, 1.234, 15.986]]}, "structure_after_r2SCAN": {"cell_angstrom": [10.5, 10.5, 30.0], "elements": "O O O O Si O O Si O O O Si O O Si O O Si O O O O O O O O O O Si O Si O Si O O Si O Si O O O O Si O Si O O Si O O Si Si Si O O Si O O O O O Si Si O Si Si O Si Si Si O O O O O O O O O O Hf Hf Hf Hf Hf O Hf O O Hf Hf O O O O O O O O Hf O O O Hf Hf O Hf O O Hf Hf O Hf O O Hf O O O O O O Hf O O Hf Hf Hf O O Hf Hf Hf O Hf O O O O O O O O O Pr O O Pr P O Pr O O O O O O Pr O Pr O O Pr O O P", "tags": "0100001010110000100011001011011001110111011010101010100011111110001101102121212122212111221212222211221212211112222121111221121121112222111112211111111111111111111111", "positions_angstrom": [[1.927, 1.31, 7.809], [5.048, 0.244, 11.751], [3.949, 4.829, 6.038], [0.362, 1.265, 5.688], [1.901, 1.433, 6.176], [4.692, 8.739, 5.554], [4.682, 8.516, 12.977], [2.369, 4.428, 6.168], [1.227, 0.92, 12.359], [0.579, 6.617, 7.612], [9.34, 7.043, 12.196], [5.681, 5.274, 11.964], [9.398, 4.539, 7.389], [5.057, 4.369, 8.239], [8.849, 8.543, 6.234], [2.846, 0.21, 5.662], [0.529, 9.014, 12.026], [0.757, 1.27, 8.926], [10.086, 7.746, 5.513], [2.122, 8.178, 6.033], [8.885, 0.259, 12.825], [7.397, 8.904, 12.029], [7.41, 8.107, 5.601], [7.438, 3.297, 8.614], [6.296, 4.896, 10.509], [5.612, 6.641, 6.848], [4.922, 8.462, 10.182], [2.859, 9.497, 11.261], [5.364, 5.053, 6.808], [6.737, 6.446, 12.437], [2.64, 5.447, 12.11], [6.166, 9.104, 7.672], [8.04, 3.655, 7.137], [10.474, 3.719, 12.191], [0.094, 4.977, 9.728], [9.045, 8.233, 9.388], [9.86, 1.13, 8.121], [1.449, 10.218, 11.337], [2.257, 4.214, 11.117], [0.714, 2.517, 9.892], [2.357, 2.89, 5.615], [8.914, 9.684, 10.118], [8.23, 5.289, 16.525], [6.804, 4.389, 6.327], [0.678, 3.852, 10.773], [1.598, 4.3, 7.624], [5.27, 0.281, 9.182], [5.981, 8.136, 6.364], [7.297, 0.957, 10.889], [1.528, 5.65, 5.413], [5.736, 1.044, 10.498], [9.491, 1.085, 6.534], [6.06, 3.772, 9.378], [8.904, 10.156, 6.082], [3.611, 9.394, 7.86], [0.962, 7.053, 6.095], [5.67, 4.087, 13.044], [10.473, 7.662, 9.91], [7.877, 7.288, 10.045], [1.01, -0.031, 9.823], [4.169, 5.875, 11.808], [8.224, 10.273, 11.467], [4.392, 9.215, 11.587], [8.875, 8.168, 7.808], [4.966, 9.235, 8.751], [0.256, 5.11, 8.127], [1.574, 6.646, 11.814], [7.815, 7.336, 11.665], [3.306, 9.262, 6.261], [0.254, 7.487, 11.492], [5.361, 2.577, 10.22], [8.444, 2.309, 6.314], [3.405, 6.298, 24.035], [3.494, -0.136, 20.365], [3.4, 1.049, 24.038], [2.548, 0.558, 14.53], [6.902, 8.739, 24.094], [1.08, 2.217, 18.446], [5.15, 1.089, 22.084], [6.101, 8.193, 15.883], [10.403, 4.927, 22.564], [5.153, 2.342, 23.668], [1.654, 7.591, 23.665], [10.22, 2.768, 16.989], [8.651, 7.592, 23.665], [10.528, 8.474, 16.78], [1.643, 6.319, 19.95], [10.335, 0.191, 20.342], [8.652, 1.091, 22.083], [1.653, 2.341, 23.666], [1.799, 0.982, 19.899], [3.403, 8.739, 24.097], [0.974, 3.99, 16.106], [1.654, 3.813, 22.277], [1.649, 1.09, 22.082], [3.403, 3.49, 24.095], [10.401, 6.296, 24.036], [8.65, 6.341, 22.081], [3.386, 5.18, 20.434], [3.577, 9.16, 18.252], [6.901, 6.298, 24.036], [10.403, 3.487, 24.089], [5.318, 5.319, 18.417], [3.405, 10.177, 22.569], [10.197, 9.19, 18.684], [6.902, 1.049, 24.038], [6.902, 4.928, 22.565], [8.718, 2.71, 18.598], [10.338, 5.227, 20.428], [8.694, 6.462, 19.949], [5.098, 1.304, 19.866], [8.652, 9.064, 22.278], [6.903, 10.178, 22.568], [10.403, 8.736, 24.089], [6.903, 3.489, 24.092], [8.506, 1.251, 19.971], [5.15, 6.339, 22.079], [1.632, 9.846, 18.623], [9.27, 6.428, 15.956], [3.359, 2.304, 19.846], [6.992, 5.112, 20.443], [5.152, 3.812, 22.278], [5.152, 7.59, 23.666], [8.554, 7.906, 18.475], [5.317, -0.171, 18.499], [8.653, 2.342, 23.666], [5.151, 6.719, 16.708], [6.926, 9.054, 18.917], [5.153, 9.062, 22.279], [8.268, 5.345, 18.161], [6.907, 3.813, 18.88], [5.005, 6.53, 20.005], [10.404, 10.177, 22.566], [1.656, 9.064, 22.279], [3.403, 4.927, 22.565], [8.652, 3.814, 22.277], [6.957, -0.095, 20.455], [3.349, 7.782, 16.767], [6.875, 7.639, 20.339], [10.556, 7.72, 19.954], [8.548, -0.075, 18.435], [10.403, 1.045, 24.038], [1.652, 6.338, 22.081], [6.815, 2.415, 20.32], [3.146, 3.708, 17.992], [3.383, 0.235, 16.858], [8.723, 8.809, 15.055], [6.379, 9.49, 14.145], [9.756, 7.854, 15.582], [4.041, 5.156, 15.987], [1.311, 2.894, 13.845], [10.396, 1.528, 15.532], [5.061, 0.868, 15.02], [6.725, 5.468, 16.004], [1.792, 5.63, 18.134], [5.323, 7.863, 18.418], [3.42, 2.516, 15.767], [5.544, 3.519, 15.15], [2.421, 4.97, 13.638], [10.693, 10.186, 14.143], [10.879, 7.662, 14.559], [8.646, 3.812, 16.097], [1.898, 6.151, 15.775], [5.439, 2.663, 18.15], [3.226, 7.66, 19.733], [3.598, 0.971, 15.548]]}, "notes_on_the_results": {"known_limit": "Where our DFT code holds a lanthanide's 4f shell in the core, it uses pslibrary's PAW files with an added f projector. That projector was set by agreement with VASP, so a repeat in VASP isn't wholly independent. "}, "run_times": ["melt and quench of 2 cells with the learned potential PET-MAD, 64 runs (166 atoms): 2,110 to 5,185 s each on 4 vCPUs (AMD EPYC, Intel Xeon).", "r²SCAN relaxation in our DFT code, 127 runs (166 atoms): 153 to 1,042 s each on 16 vCPUs (AMD EPYC, Intel Xeon).", "HSE06 single point in our DFT code, 4 runs (166 atoms): 473 to 722 s each on 16 vCPUs (AMD EPYC)."]}